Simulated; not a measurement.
{"formula": "Mn3Rh3Se8", "space_group": "R-3m", "property": "plasma frequency and Fermi velocity", "method": {"name": "r²SCAN", "program": "The DFT code and BoltzTraP2 26.3.1", "known_error": "In our tests on 28 metals, its plasma frequencies missed the measured ones by 13% in the median and were mostly too high, most of all in the magnets Fe and FeSn, at 1.7 and 2.6 times the measured."}, "notes": ["BoltzTraP2 interpolated the bands from 85 irreducible k-points. The sums over the Fermi surface are at 300 K, without spin–orbit coupling. The plasma frequency is Drude's, unscreened. All electrons are taken to have one mean free path λ, which isn't calculated. Correlations that make electrons heavier are left out.", "These are the figures of the magnetic order that is given, and can change much with that order.", "The remaining notes are on the crystal's structure and ground state.", "A non-collinear magnetic order, of which none was calculated, may be lower.", "Without a U, r²SCAN can turn an insulating sulfide or selenide with moments into a metal, as r²SCAN did GaV₄S₈ in our tests, though most such metals had no gap in HSE06 either.", "r²SCAN can give a metal moments that are too large, or that the real one lacks, and can choose the wrong order."], "caution": "The crystal's structure or ground state is in some doubt; see the notes after the results.", "structure": {"cell": {"a": 7.513, "c": 18.077}, "sites": [["Mn", "3a", 0, 0, 0], ["Mn", "6c", 0, 0, 0.3777], ["Rh", "9d", 0.5, 0, 0.5], ["Se", "6c", 0, 0, 0.2369], ["Se", "18h", 0.1525, 0.8475, 0.0899]], "relaxed_in": "r²SCAN", "starting_structure": "a calculated one from the Alexandria database"}, "values": {"plasma_frequency_eV": 1.28, "rms_fermi_velocity_1e5_m_per_s": 2.32, "resistivity_times_mean_free_path_1e-16_ohm_m2": 79.7, "lowest_plasma_frequency_eV": 1.19, "highest_plasma_frequency_eV": 1.44, "resistivity_times_mean_free_path_along_best_axis_1e-16_ohm_m2": 67.9, "resistivity_times_mean_free_path_along_worst_axis_1e-16_ohm_m2": 87.2, "spin_polarisation_of_current_percent": 100}, "ground_state": {"method": "r²SCAN", "program": "dft", "energy_above_hull_meV_per_atom": 30, "magnetic_order": "ferrimagnetic", "kind_of_order_is_decided_in_this_method": false}, "notes_on_the_results": {"notes": ["The plasma frequency is 1.19 eV in the ab plane and 1.44 along c, with a root mean square of 1.28.", "The resistivity times λ is 87.2 × 10⁻¹⁶ Ω m² in the ab plane and 67.9 along c, with a harmonic mean of 79.7.", "The mean plasma frequency is 1.28 eV for the majority spin and 0.01 eV for the minority spin, which add in squares. In these sums the two spins have 0.25 and 0.00 states per eV and atom. With one relaxation time, the current's spin polarisation is 100%, in favour of the majority spin.", "The remaining notes are on the crystal's structure and ground state.", "The magnetic order is undecided, since most of the net moment is that of Mn spins, alone or in chains or layers, on which the other spins' couplings largely cancel, and no order was obtained that differs only in that these alternate."]}, "run_times": {"this_property": ["r²SCAN single point with band energies, 3 runs (14 atoms, 7×7×7 k-mesh, spin-polarised): from 37 s (bands at 44 k-points) to 73 s (bands at 320 k-points) on 16 vCPUs (AMD EPYC), summing to 2.5 min.", "BoltzTraP2, band interpolation and Boltzmann transport, 2 runs (14 atoms, 6 bands): 4 s (44 irreducible k-points) and 4 s (85 irreducible k-points) on 4 vCPUs (AMD EPYC).", "Together these used 41 vCPU-minutes."]}}